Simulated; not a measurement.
{"formula": "Ra2FeNpO6", "space_group": "I4/mmm", "property": "magnetic ground state among collinear orders", "method": {"name": "r²SCAN+U (U = 2.5 eV on Fe)", "program": "dft", "known_error": "On oxides and halides with a U in our tests, it told rightly whether a magnet has a net moment or is an antiferromagnet in 158 of 184, missed measured ordered moments by 0.3 μB on average, and gave an order to 10 of 11 that really have none."}, "notes": ["The moments are spins alone, and a site's is that within a sphere whose radius is about 0.4 of its atom's shortest bond.", "A label such as O2 counts that element's sites, in the structure's order.", "The values with spin–orbit coupling rest on a further run, with no atom moved and the spins started along c. All the others leave it out. A small change in an actinide's spin doesn't show that the coupling matters little.", "Nearly all the compounds of Ra from which the hull is built are copies of like elements' compounds, so a missing competing phase is likelier than usual.", "A partly filled 5f shell has several states in r²SCAN, and a calculation can end in one that is up to 0.1 eV per atom above the lowest, with another gap and another ranking of the magnetic orders.", "The moments on neptunium are the spins alone, without the orbital moment, which opposes the spin and is usually as large or larger. The real moments on neptunium, and their order, may be quite different, or they may vanish.", "The fillings of the 5f orbitals in these states weren't compared, so some of the difference between them may not be a coupling of the spins.", "r²SCAN puts the filled 5f levels of neptunium too high and the empty ones too low, so the real gap may be much wider than r²SCAN's, as it was by 1.5 to 2 eV in our tests of three dioxides.", "With spin–orbit coupling a gap in r²SCAN+U is usually too narrow, so it needn't be nearer the real one than the gap without.", "With a U, an order of the d orbitals can distort a crystal far more than it really does."], "caution": "Some of these results are doubtful; see the notes after them.", "structure": {"cell": {"a": 6.073, "c": 8.334}, "sites": [["Ra", "4d", 0, 0.5, 0.25], ["Fe", "2a", 0, 0, 0], ["Np", "2b", 0, 0, 0.5], ["O", "4e", 0, 0, 0.2448], ["O", "8h", 0.2607, 0.2607, 0]], "relaxed_in": "r²SCAN+U (U = 2.5 eV on Fe)", "starting_structure": "a guess, made by putting other elements into another crystal's structure, with its cell estimated from like compounds, by learned potentials and a fit to DFT's volumes"}, "values": {"magnetic_order": "ferromagnetic", "kind_of_order_is_decided_in_this_method": true, "net_moment_μB_per_formula_unit": 5.0, "magnetisation_T": 0.38, "site_moments_μB": {"Fe": 3.38, "Np": 1.15, "O2": -0.03}, "with_spin_orbit": {"sizes_of_spin_moments_μB": {"Fe": 3.37, "Np": 1.07}, "net_spin_moment_μB_per_formula_unit": 4.94}, "without_it_on_the_same_k_points": {"sizes_of_spin_moments_μB": {"Fe": 3.38, "Np": 1.15}, "net_spin_moment_μB_per_formula_unit": 5.0}, "list_of_orders": [{"order": "parallel spins", "energy_meV_per_magnetic_atom": 0}, {"order": "spins opposed in 1/4 of the Fe–Np pairs at 4.17 Å and 1/4 at 4.29 Å", "energy_meV_per_magnetic_atom": 19.3}, {"order": "spins opposed in none of the Fe–Np pairs at 4.17 Å and half at 4.29 Å", "energy_meV_per_magnetic_atom": 22}, {"order": "spins opposed in all of the Fe–Np pairs at 4.17 Å and none at 4.29 Å", "energy_meV_per_magnetic_atom": 25}, {"order": "Fe opposed to Np (spins opposed in all of the Fe–Np pairs at 4.17 Å and all at 4.29 Å) (0.9 μB on Np)", "energy_meV_per_magnetic_atom": 74}]}, "ground_state": {"method": "r²SCAN+U", "program": "dft", "energy_above_hull_meV_per_atom": 0}, "notes_on_the_results": {"notes": ["By their coarse meshes of k-points, the list's energies can be several meV off.", "The crystal's relaxation began in space group Fm-3m with 10 atoms in the primitive cell, and didn't keep that symmetry.", "The pairs that O bridges at over 140° are Fe–O–Np at 4.17 Å (180°) and 4.29 Å (180°).", "This is the lowest state found from ten collinear starts. The list's distances and energies, per Fe or Np atom, are from rougher runs with fewer k-points, on the structure relaxed from parallel spins. With the two compared states relaxed and with the full k-points, the best other state of short period (spins opposed in none of the pairs at 4.17 Å and half at 4.29 Å) lies 22 meV per Fe or Np atom higher. An order that turns over less often, as with two layers up and two down, or unevenly, as with one spin in four, lies closer to parallel spins, at +19.3 meV per Fe or Np atom in the rougher runs, but isn't counted as the best other state. The list leaves out further states, from +39 up.", "The electrons with a U may settle in several states, and this is the lowest that a search found in this cell. The orbitals with a U have less symmetry than the starting structure, and the atoms were free to follow."]}}